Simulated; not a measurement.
{"material": "Fm-3m NdSe(100) on I4/mmm NbPd₃(001)", "family": "joints between two conductors", "design": {"substrate": "NbPd3", "film": "NdSe", "fit": 1}, "method": "One abrupt interface between two stoichiometric slabs in vacuum, at 0 K, with the film strained to the substrate. Indices are on the axes of each space group's standard setting. Each crystal was relaxed beforehand in r²SCAN+rVV10 in VASP. The learned potential PET-MAD ranked its faces and endings, and with D3 chose the arrangement, and but for magnetic metals and some other magnets set the film's thinning and inner displacements and each slab's far face, which DFT holds as they are. r²SCAN+rVV10 in our DFT code (PAW, 480 eV, dipole correction) relaxed up to 6 Å on each side of the interface, and the same atoms of each slab alone, for up to three pairs of endings. The values are those of the pair with the highest work of separation less the cost of its two cuts, which is the potential's less what the bare slabs gain in DFT.", "check_against_measurements": {"summary": "The works were compared with published values for 30 pairs. The 6 pairs of solid elements, whose values rest on estimated surface energies, were 0.27 J/m² off (root mean square), but the 24 of a metal on a carbide, nitride or boride, mostly measured as liquid drops and then raised by 28% (the median by which the solid metals' calculated surface energies exceed their liquids' measured surface tensions), were 1.3 J/m² too high on average, and their differences hardly beat predicting none (1.15 against 1.26 J/m²). The work functions of 41 faces, nearly all of elements, were 0.31 eV off, and 0.11 eV too low on average. Works between other compounds, and the distance, are unchecked. About a fifth of the library was added after this comparison: most of its magnets, ordered alloys and semimetals, every crystal of over 24 atoms, and those with Pr, Nd or a noble gas.", "properties": {"work of separation": {"bar": "missed, with an error in a change of 1.18 J/m², against a bar of 0.45 and 1.44 for predicting no change", "least_change_taken_as_resolved": "1.45 J/m²"}, "contact potential": {"bar": "missed, with an error in a change of 0.41 eV, against a bar of 0.30 and 0.82 for predicting no change", "least_change_taken_as_resolved": "0.45 eV"}}}, "warnings": ["The 4f electrons of Nd are held in the core, as for a trivalent atom, by pslibrary's PAW files with an added f projector that was set by agreement with VASP.", "Nothing tests how far the two crystals would react in time, or whether this interface could be grown. Other faces, endings or oxygen contents can give very different values."], "substrate": {"formula": "NbPd3", "space_group": "I4/mmm", "lattice_lengths_A": [3.896, 3.896, 7.995], "face": "(001)", "cells_in_the_ending": 1, "outer_planes_before_relaxing": "Pd₂, NbPd at 2.0 Å", "on_the_relaxed_bare_face": "each element's outermost atom lies at a depth of 0.0 Å for Pd and 1.9 Å for Nb", "bare_work_function_eV": 4.4}, "film": {"formula": "NdSe", "space_group": "Fm-3m", "lattice_lengths_A": [5.956, 5.956, 5.956], "face": "(100)", "cells_in_the_ending": 1, "outer_planes_before_relaxing": "NdSe, NdSe at 3.0 Å", "on_the_relaxed_bare_face": "each element's outermost atom lies at a depth of 0.0 Å for Se and 0.4 Å for Nd", "note": "The lattice lengths are the unstrained crystal's, and the bare levels the strained film's.", "bare_work_function_eV": 2.54}, "fit": "4 cells of NdSe(100) on 5 of NbPd₃(001), with [01-1] along [120], in 75.9 Å² and 92 atoms; the film is strained by +3.4% and +3.4% in the plane and −0.8% along its normal", "values": {"work_of_separation_J_per_m2": 2.11, "shortest_distance_across_A": 2.64, "contact_potential_eV": -1.86}, "standard_errors": {"work_of_separation_J_per_m2": 0.03, "contact_potential_eV": 0.19, "shortest_distance_across_A": 0.08}, "definitions": {"work_of_separation_J_per_m2": "The energy to part the interface into two relaxed slabs, with the film still strained.", "shortest_distance_across_A": "The shortest distance between an atom of the substrate and one of the film.", "contact_potential_eV": "The film's work function less the substrate's, on the bare faces that join.", "standard_errors": "Rough allowances for tied endings, a field in a slab, charge in r²SCAN's bands or a semimetal's gap on the k-mesh. They aren't statistical, and leave out the method's own error."}, "search": ["the learned potential PET-MAD, with D3's dispersion, relaxed 32 placings of 2 pairs of endings, and has a work of separation of 2.22 J/m² for this one", "NbPd₃ ends, before relaxing and in one cell of its face, in Pd₂, NbPd at 2.0 Å", "NdSe ends, before relaxing and in one cell of its face, in NdSe, NdSe at 3.0 Å", "the potential has no spin, and was given La in place of Nd"], "other_endings": ["in the same DFT with NbPd₃ ending in NbPd, Pd₂ at 2.0 Å, which ranks 0.05 J/m² behind: contact potential −2.23 eV and work of separation 2.06 J/m², with a bare work function of 4.77 eV for NbPd₃ and Nd–Pd nearest across (its joined cell's furthest atom, of Nb, moved 0.37 Å)", "another pair of endings ties with the first, in this ranking or in the potential's alone, so its values could have come first"], "bonding": "shortest distance across 2.64 Å (Nd–Pd, the film's atom first); contacts within 1.17 times their covalent radii and 0.7 Å of both atoms' shortest: Nd–Pd 13.2 per nm² at 2.64–3.04 Å, Se–Pd 10.5 per nm² at 2.79–2.85 Å", "structure": {"cell_A": [[3.896, 7.793, 0.0], [-7.793, 3.896, 0.0], [0.0, 0.0, 35.84]], "symbols": "Nb Pd Pd Pd Nb Pd Pd Pd Nb Pd Pd Pd Nb Pd Pd Pd Nb Pd Pd Pd Nb Pd Pd Pd Nb Pd Pd Pd Nb Pd Pd Pd Nb Pd Pd Pd Nb Pd Pd Pd Nb Pd Pd Pd Nb Pd Pd Pd Nb Pd Pd Pd Nb Pd Pd Pd Nb Pd Pd Pd Nd Se Nd Se Nd Se Nd Se Nd Se Nd Se Nd Se Nd Se Nd Se Nd Se Nd Se Nd Se Nd Se Nd Se Nd Se Nd Se", "substrate_atoms": 60, "positions_from_the_learned_potential_A": [[-1.95, 5.85, 7.1], [-3.9, 3.9, 7.04], [-1.95, 3.9, 9.01], [-3.89, 5.85, 9.01], [-3.9, 3.9, 11.05], [-1.95, 5.85, 11.01], [-3.9, 5.85, 13.03], [-1.95, 3.9, 13.02], [-2.01, 5.86, 15.0], [-3.87, 3.87, 15.04], [-1.96, 3.91, 17.02], [-3.95, 5.82, 17.01], [-1.95, 9.74, 7.1], [-3.9, 7.8, 7.04], [-1.95, 7.79, 9.01], [-3.89, 9.74, 9.01], [-3.9, 7.79, 11.05], [-1.95, 9.74, 11.01], [-3.89, 9.74, 13.03], [-1.95, 7.79, 13.03], [-1.97, 9.68, 15.0], [-3.9, 7.79, 15.12], [-1.92, 7.73, 17.01], [-3.83, 9.77, 17.01], [-5.84, 5.85, 7.1], [-0.0, 0.0, 7.04], [-5.84, 3.9, 9.01], [0.0, 1.95, 9.01], [-0.0, 0.0, 11.05], [-5.84, 5.85, 11.01], [0.0, 1.95, 13.02], [-5.84, 3.9, 13.04], [-5.83, 5.9, 15.0], [-0.03, 0.03, 15.04], [-5.84, 3.89, 16.82], [0.01, 1.96, 17.02], [1.95, 5.85, 7.1], [-0.0, 3.9, 7.04], [-5.84, 7.79, 9.01], [0.0, 5.85, 9.01], [-0.0, 3.9, 11.05], [1.95, 5.85, 11.01], [0.0, 5.85, 13.04], [-5.84, 7.8, 13.03], [2.01, 5.83, 15.0], [-0.03, 3.87, 15.04], [1.92, 3.96, 17.01], [0.0, 5.84, 16.82], [-1.95, 1.95, 7.1], [-0.0, 7.8, 7.04], [1.95, 7.79, 9.01], [-3.89, 1.95, 9.01], [-0.0, 7.79, 11.05], [-1.95, 1.95, 11.01], [0.0, 9.74, 13.02], [1.95, 7.8, 13.02], [-1.95, 1.95, 15.08], [0.03, 7.82, 15.04], [1.97, 7.78, 17.02], [-0.01, 9.73, 17.02], [-0.99, 8.78, 28.52], [-3.91, 7.81, 28.8], [-3.91, 7.81, 25.67], [-0.99, 8.78, 25.64], [-0.99, 8.78, 22.67], [-3.91, 7.81, 22.57], [-3.91, 7.81, 19.36], [-1.01, 8.79, 19.66], [-2.94, 4.88, 28.52], [-5.86, 3.91, 28.8], [-5.86, 3.91, 25.67], [-2.94, 4.88, 25.64], [-2.94, 4.89, 22.67], [-5.86, 3.91, 22.56], [-5.87, 3.91, 19.42], [-2.94, 4.9, 19.67], [2.91, 6.83, 28.52], [-0.01, 5.86, 28.8], [-0.01, 5.86, 25.67], [2.91, 6.83, 25.64], [2.9, 6.84, 22.67], [-0.02, 5.86, 22.56], [-0.03, 5.86, 19.42], [2.89, 6.82, 19.67], [0.96, 2.94, 28.52], [-1.96, 1.96, 28.8], [-1.96, 1.96, 25.67], [0.96, 2.94, 25.64], [0.96, 2.94, 22.67], [-1.96, 1.96, 22.53], [-1.96, 1.96, 19.29], [0.97, 2.93, 19.66]], "relaxed_positions_A": [[-1.95, 5.85, 7.1], [-3.9, 3.9, 7.04], [-1.95, 3.9, 9.01], [-3.89, 5.85, 9.01], [-3.9, 3.9, 11.05], [-1.95, 5.85, 11.01], [-3.91, 5.85, 13.03], [-1.95, 3.9, 13.02], [-2.0, 5.86, 14.98], [-3.83, 3.87, 15.06], [-1.94, 3.92, 17.05], [-3.93, 5.82, 17.01], [-1.95, 9.74, 7.1], [-3.9, 7.8, 7.04], [-1.95, 7.79, 9.01], [-3.89, 9.74, 9.01], [-3.9, 7.79, 11.05], [-1.95, 9.74, 11.01], [-3.89, 9.74, 13.03], [-1.95, 7.79, 13.03], [-1.96, 9.69, 14.98], [-3.9, 7.79, 15.14], [-1.92, 7.76, 17.01], [-3.86, 9.77, 17.01], [-5.84, 5.85, 7.1], [-0.0, 0.0, 7.04], [-5.84, 3.9, 9.01], [0.0, 1.95, 9.01], [-0.0, 0.0, 11.05], [-5.84, 5.85, 11.01], [-0.0, 1.95, 13.02], [-5.85, 3.9, 13.05], [-5.84, 5.9, 14.99], [-0.07, 0.03, 15.06], [-5.85, 3.9, 16.75], [0.02, 1.94, 17.05], [1.95, 5.85, 7.1], [-0.0, 3.9, 7.04], [-5.84, 7.79, 9.01], [0.0, 5.85, 9.01], [-0.0, 3.9, 11.05], [1.95, 5.85, 11.01], [-0.0, 5.85, 13.05], [-5.85, 7.8, 13.03], [2.0, 5.84, 14.98], [-0.03, 3.83, 15.06], [1.92, 3.93, 17.01], [-0.0, 5.85, 16.75], [-1.95, 1.95, 7.1], [-0.0, 7.8, 7.04], [1.95, 7.79, 9.01], [-3.89, 1.95, 9.01], [-0.0, 7.79, 11.05], [-1.95, 1.95, 11.01], [0.0, 9.74, 13.02], [1.94, 7.8, 13.02], [-1.95, 1.95, 15.1], [0.03, 7.86, 15.06], [1.93, 7.77, 17.05], [-0.02, 9.76, 17.05], [-0.99, 8.78, 28.23], [-3.91, 7.8, 28.51], [-3.91, 7.81, 25.38], [-0.99, 8.78, 25.34], [-1.0, 8.78, 22.46], [-3.91, 7.81, 22.36], [-3.91, 7.8, 19.31], [-1.0, 8.79, 19.49], [-2.94, 4.88, 28.23], [-5.86, 3.91, 28.51], [-5.86, 3.91, 25.38], [-2.94, 4.88, 25.34], [-2.93, 4.89, 22.46], [-5.86, 3.91, 22.38], [-5.87, 3.91, 19.39], [-2.93, 4.89, 19.49], [2.9, 6.83, 28.23], [-0.02, 5.86, 28.51], [-0.02, 5.86, 25.38], [2.91, 6.83, 25.34], [2.9, 6.82, 22.46], [-0.02, 5.86, 22.38], [-0.02, 5.86, 19.39], [2.9, 6.82, 19.49], [0.96, 2.93, 28.23], [-1.96, 1.96, 28.51], [-1.96, 1.96, 25.38], [0.96, 2.93, 25.34], [0.97, 2.93, 22.46], [-1.96, 1.96, 22.35], [-1.96, 1.96, 19.34], [0.97, 2.93, 19.49]], "largest_force_eV_per_A": 0.049}, "run_times": ["structure search with the learned potential PET-MAD and D3 (92 atoms): 183 s on 16 vCPUs (AMD EPYC).", "r²SCAN+rVV10 relaxation of a slab in our DFT code, 5 runs (32 to 92 atoms): 26 to 424 s each on 16 vCPUs (AMD EPYC, Intel Xeon).", "r²SCAN+rVV10 single point of a slab in our DFT code, 5 runs (32 to 92 atoms): 25 to 291 s each on 16 vCPUs (AMD EPYC, Intel Xeon)."]}